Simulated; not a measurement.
{"formula": "Cr2PdPt9", "space_group": "P4/mmm", "property": "electric field gradients and quadrupole couplings", "method": {"name": "r²SCAN", "program": "dft", "known_error": "In our tests on 74 crystals, none a known magnet or with a U, 83 quadrupole couplings lay typically 10% from the measured ones, but small ones can be far off, and in four salts with nearly degenerate d orbitals Fe's Mössbauer splittings were mostly 1.6 to 3 times too large."}, "notes": ["Spin–orbit coupling is left out, which can move the gradients at and beside Pt. In our tests it moved some heavy elements' by next to nothing, and Bi's in Bi₂Se₃ by over half.", "The gradients are those of the magnetic state, whose order, uneven filling of the orbitals or slight distortion can give a site a gradient or an asymmetry that the structure's symmetry forbids.", "The remaining notes are on the crystal's structure and ground state.", "r²SCAN puts the magnetic metals Cr, Fe and Co too low in energy beside many of their compounds, so one that has been made can seem unstable, most of all where that element is among its competing phases.", "r²SCAN can give a metal moments that are too large, or that the real one lacks, and can choose the wrong order."], "caution": "Some of these results are doubtful; see the notes after them.", "values": {"sites": null}, "structure": {"cell": {"a": 3.908, "c": 11.747}, "sites": [["Cr", "2g", 0, 0, 0.3321], ["Pd", "1a", 0, 0, 0], ["Pt", "1c", 0.5, 0.5, 0], ["Pt", "2e", 0, 0.5, 0.5], ["Pt", "2h", 0.5, 0.5, 0.3354], ["Pt", "4i", 0, 0.5, 0.1713]], "relaxed_in": "r²SCAN", "starting_structure": "a calculated one from the Alexandria database"}, "ground_state": {"method": "r²SCAN", "program": "dft", "energy_above_hull_meV_per_atom": 3, "magnetic_order": "antiferromagnetic"}, "notes_on_the_results": {"notes": ["The gradients are for atoms at rest. Vzz is the tensor's principal value of largest size, in 10²¹ V/m², and η its asymmetry. A site's number counts its element's sites in the structure's order. None is given as a value, since a gradient at Pt didn't settle.", "The gradient at Pt1 didn't settle, since its Vzz of about +0.39 changes by 0.53 on a coarser mesh of k-points.", "At Pt2, Vzz = −5.83 at right angles to c and η = 0.05.", "At Pt3, Vzz = −5.71 along c and η = 0.", "At Pt4, Vzz = −2.65 at right angles to c and η = 0.43. A coarser mesh of k-points changes it by 10%.", "By Löwdin's projections, Pt2's d orbitals hold 8.97 electrons, and dxy + dx²−y² − (dxz + dyz)/2 − dz² is +0.09, with z along the axis of Vzz; Pt3's d orbitals hold 8.95 electrons, and dxy + dx²−y² − (dxz + dyz)/2 − dz² is +0.08, with z along the axis of Vzz; Pt4's d orbitals hold 8.96 electrons, and dxy + dx²−y² − (dxz + dyz)/2 − dz² is +0.06, with z along the axis of Vzz. These counts move charge from anions to cations, so they compare only between sites with like neighbours, and to about 0.03 electron. A positive imbalance makes Vzz more positive, but uneven p orbitals, which aren't counted, often outweigh it.", "Vzz at other sites: Cr +0.46, Pd −2.02.", "At another element's site that isn't called unsure, a coarser mesh of k-points may change the gradient by up to a quarter, or by 0.04 × 10²¹ V/m² where it is small."]}, "run_times": {"this_property": ["r²SCAN single point with electric field gradients, 2 runs (24 atoms, spin-polarised, 800 eV cutoff): 66 s (243 k-points) and 2.4 min (512 k-points) on 16 vCPUs (AMD EPYC).", "r²SCAN single point (24 atoms, 243 k-points, spin-polarised): 85 s on 16 vCPUs (AMD EPYC).", "Together these used 79 vCPU-minutes."]}}